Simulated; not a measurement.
{"formula": "Rb2Bi2S3F2", "space_group": "C2/m", "property": "relaxed structure and formation energy", "method": {"name": "r²SCAN+rVV10", "program": "dft"}, "notes": ["A learned potential took the relaxation's first steps, and DFT finished it. No distortion of lower symmetry was looked for, except any that an order of spins or orbitals brings, so the crystal may be unstable against one.", "The values with spin–orbit coupling rest on a further run, with no atom moved. All the others leave it out. In our tests on four compounds of Pb, formation energies lay 0.12 eV per atom below measured enthalpies on average without the coupling, and 0.03 below with it.", "The hull is built from a list of measured and predicted phases of these elements, in the same method. Most of those were relaxed by a learned potential and then loosely by DFT, which in a few left the potential's cell as it was.", "Without spin–orbit coupling, which lowers free atoms of Tl, Pb, Bi and Po, the cohesive energy is too high.", "A label such as S1 counts that element's sites, in the structure's order.", "Our list of phases has no other structure of this formula, so none was compared.", "Without spin–orbit coupling, the gap in r²SCAN+rVV10 of a compound of Pb, Bi or Po can be far wider than the real one, as it is in PbTe and Bi₂Te₃.", "With spin–orbit coupling a gap in r²SCAN+rVV10 is usually too narrow, so it needn't be nearer the real one than the gap without."], "values": {"formation_energy_eV_per_atom": -1.574, "energy_above_hull_meV_per_atom": 0, "cohesive_energy_eV_per_atom": 3.55, "band_gap_eV": 1.81, "gap_is_direct": true, "least_direct_gap_eV": 1.81, "density_g_per_cm3": 5.39, "volume_Å3_per_atom": 24.74, "magnetic_order": "none", "formation_energy_with_spin_orbit_eV_per_atom": -1.49, "band_gap_with_spin_orbit_eV": 1.08, "least_direct_gap_with_spin_orbit_eV": 1.12, "dimensions_of_bonding": 3, "is_polar": false, "nearest_neighbours_Å": {"Bi–F": 2.22, "Rb–F": 2.7, "Bi–S": 2.77}, "neighbours": {"Rb": "3 F (1 at 2.70 and 2 at 2.72 Å) and 5 S (1 at 3.36, 2 at 3.50 and 2 at 3.74 Å)", "Bi": "1 F at 2.22 Å and 5 S (2 at 2.77, 2 at 2.87 and 1 at 2.95 Å) [BiFS₅ octahedron, angles 85 to 96°]", "S1": "4 Bi at 2.87 Å and 2 Rb at 3.36 Å", "S2": "3 Bi (2 at 2.77 and 1 at 2.95 Å) and 4 Rb (2 at 3.50 and 2 at 3.74 Å)", "F": "1 Bi at 2.22 Å and 3 Rb (1 at 2.70 and 2 at 2.72 Å)"}, "shortest_distances_of_other_pairs_Å": {"Rb–Rb": 3.78}, "lowest_mixture_of_other_formulas": [{"formula": "RbBiS2", "space_group": "R-3m", "share_of_atoms": 0.444, "formation_energy_eV_per_atom": -0.934, "structure_is_from": "the Materials Project"}, {"formula": "Rb2BiF5", "space_group": "Pnma", "share_of_atoms": 0.356, "formation_energy_eV_per_atom": -2.871, "structure_is_from": "Alexandria"}, {"formula": "RbBi3S5", "space_group": "C2/m", "share_of_atoms": 0.2, "formation_energy_eV_per_atom": -0.678, "structure_is_by_analogy": true}], "energy_above_that_mixture_meV_per_atom": -2}, "structure": {"cell": {"a": 13.872, "b": 4.01, "c": 9.614, "beta": 123.61}, "sites": [["Rb", "4i", 0.0872, 0, 0.4032], ["Bi", "4i", 0.3265, 0, 0.9052], ["S", "2a", 0, 0, 0], ["S", "4i", 0.3391, 0, 0.2221], ["F", "4i", 0.3113, 0, 0.6628]], "relaxed_in": "r²SCAN+rVV10", "before_relaxation": {"source": "a calculated one, made by putting other elements into a structure from the Materials Project or the Crystallography Open Database and relaxing it with the learned potential PET-OMat", "space_group": "C2/m", "cell": {"a": 13.937, "b": 4.1, "c": 10.001, "beta": 123.56}, "sites": [["Rb", "4i", 0.0885, 0, 0.391], ["Bi", "4i", 0.3262, 0, 0.9089], ["S", "2a", 0, 0, 0], ["S", "4i", 0.3372, 0, 0.2074], ["F", "4i", 0.3062, 0, 0.6654]]}}, "notes_on_the_results": {"notes": ["Through its 5 S and 1 F, Bi shares edges with 5 Bi, and corners with 2 Bi (Bi–S–Bi 180°). That count leaves out Rb.", "The formation energy is relative to bcc Rb, rhombohedral Bi, orthorhombic S₈ and F₂ molecules.", "No moments survive from a start with parallel spins.", "The band gap is direct, at the zone-boundary point k = (1, 0, 0). The conduction bands are as low at the zone-boundary point k = (1, 0, −0.5), to within 0.01 eV. Here k is in the reciprocal axes of the conventional cell."], "on_the_method": {"known_error": "On compounds with a large volume per atom in our tests, it missed measured formation enthalpies by 0.06 eV per atom and volumes by 1.7% on average. Its competing phases and elements may have used any of our builds. Put on one zero, their energies agreed within 0.13 meV per atom in nine of ten, but about one magnetic run in fifty ended in another state."}}, "run_times": {"relaxation_and_ground_state": ["r²SCAN+rVV10 single point, 2 runs (9 atoms): 7 s (30 k-points) and 11 s (48 k-points, spin-polarised) on 4 vCPUs (Intel Xeon).", "r²SCAN+rVV10 single point (9 atoms, 200 k-points): 10 s on 16 vCPUs (Intel Xeon).", "r²SCAN+rVV10 relaxation (9 atoms, 48 k-points, 7 steps): 8 s on 16 vCPUs (AMD EPYC).", "r²SCAN+rVV10 single point with band energies (9 atoms, 48 k-points, bands at 89 k-points): 8 s on 16 vCPUs (Intel Xeon).", "r²SCAN+rVV10 single point with band energies (9 atoms, 48 k-points, bands at 10 k-points): 9 s on 4 vCPUs (Intel Xeon).", "r²SCAN+rVV10+SOC single point with band energies, 2 runs (9 atoms, 30 k-points): 11 s (bands at 11 k-points) and 13 s (with a search for the band edges over many further k-points) on 16 vCPUs (Intel Xeon).", "Together these used 15 vCPU-minutes."]}}